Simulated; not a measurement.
{"formula": "Rb2TlGa3F12", "space_group": "R-3m", "property": "relaxed structure and formation energy", "method": {"name": "r²SCAN", "program": "our DFT code", "known_error": "On oxides and halides in our tests, it missed measured formation enthalpies by 0.07 eV per atom and volumes by 1% on average. Its competing phases and elements may have used any of our builds. Put on one zero, their energies agreed within 0.13 meV per atom in nine of ten, but about one magnetic run in fifty ended in another state."}, "notes": ["A learned potential took the relaxation's first steps, and DFT finished it. No distortion of lower symmetry was looked for, except any that an order of spins or orbitals brings, so the crystal may be unstable against one.", "The values with spin–orbit coupling rest on a further run, with no atom moved. All the others leave it out. In our tests on six compounds, our DFT code and VASP differed by 0.01 eV per atom on average in the coupling's effect on the formation energy.", "The hull is built from a list of measured and predicted phases of these elements, in the same method. Most of those were relaxed by a learned potential and then loosely by DFT, which in a few left the potential's cell as it was.", "Without spin–orbit coupling, which lowers free atoms of Tl, Pb, Bi and Po, the cohesive energy is too high.", "A label such as F1 counts that element's sites, in the structure's order.", "The formation energy is relative to bcc Rb, hcp Tl, α-Ga and F₂ molecules.", "Our list of phases has no other structure of this formula, so none was compared.", "Without spin–orbit coupling, the gap in r²SCAN of a halide of Tl or Pb is typically about 10% too narrow."], "structure": {"cell": {"a": 7.334, "c": 18.236}, "sites": [["Rb", "6c", 0, 0, 0.3818], ["Tl", "3a", 0, 0, 0], ["Ga", "9d", 0.5, 0, 0.5], ["F", "18h", 0.128, 0.872, 0.1506], ["F", "18h", 0.1401, 0.8599, 0.7352]], "relaxed_in": "r²SCAN", "before_relaxation": {"source": "a calculated one from the Alexandria database", "space_group": "R-3m", "cell": {"a": 7.484, "c": 18.57}, "sites": [["Rb", "6c", 0, 0, 0.3793], ["Tl", "3a", 0, 0, 0], ["Ga", "9d", 0.5, 0, 0.5], ["F", "18h", 0.1281, 0.8719, 0.1514], ["F", "18h", 0.1419, 0.8581, 0.7354]]}}, "values": {"formation_energy_eV_per_atom": -2.881, "energy_above_hull_meV_per_atom": 13, "cohesive_energy_eV_per_atom": 4.14, "band_gap_eV": 5.14, "gap_is_direct": false, "least_direct_gap_eV": 5.3, "density_g_per_cm3": 4.76, "volume_Å3_per_atom": 15.73, "magnetic_order": "none", "formation_energy_with_spin_orbit_eV_per_atom": -2.87, "band_gap_with_spin_orbit_eV": 5.08, "least_direct_gap_with_spin_orbit_eV": 5.21, "dimensions_of_bonding": 3, "is_polar": false, "nearest_neighbours_Å": {"Ga–F": 1.82, "Tl–F": 2.75, "Rb–F": 2.78}, "neighbours": {"Rb": "9 F (3 at 2.78, 3 at 3.21 and 3 at 3.58 Å) [6 more F at 3.70 Å]", "Tl": "12 F (6 at 2.75 and 6 at 3.19 Å)", "Ga": "6 F (2 at 1.82 and 4 at 1.94 Å) [GaF₆ octahedron]", "F1": "2 Ga at 1.94 Å (142° apart), 1 Tl at 3.19 Å and 2 Rb at 3.21 and 3.58 Å", "F2": "1 Ga at 1.82 Å, 1 Tl at 2.75 Å and 1 Rb at 2.78 Å"}, "shortest_distances_of_other_pairs_Å": {"Ga–Ga": 3.67, "Tl–Ga": 3.7}, "lowest_mixture_of_other_formulas": [{"formula": "RbGaF4", "space_group": "Pmmn", "share_of_atoms": 0.667, "formation_energy_eV_per_atom": -3.024, "structure_is_by_analogy": true}, {"formula": "TlGaF4", "space_group": "C2/c", "share_of_atoms": 0.333, "formation_energy_eV_per_atom": -2.636, "structure_is_by_analogy": true}], "energy_above_that_mixture_meV_per_atom": 13}, "notes_on_the_results": {"notes": ["Through its 12 F, Tl shares faces with 6 Ga. Through its 6 F, Ga shares faces with 2 Tl, and corners with 4 Ga (Ga–F–Ga 142°). That count leaves out Rb.", "No moments survive from a start with parallel spins.", "The band gap is indirect, from a point near k = (0.28, 0.39, 0.56) to Γ. The least direct gap lies at the zone-boundary point k = (0, 0, 1.5). Here k is in the reciprocal axes of the conventional cell."]}, "run_times": {"relaxation_and_ground_state": ["The learned potential PET-MAD, first guess at the structure, which DFT may not use (18 atoms): 16 s on 4 vCPUs (AMD EPYC).", "Our DFT code, r²SCAN single point, 2 runs (18 atoms): 5 s (3×3×3 k-mesh) and 14 s (50 k-points, spin-polarised) on 4 vCPUs.", "Our DFT code, r²SCAN relaxation (18 atoms, 50 k-points, 7 steps): 21 s on 4 vCPUs (Intel Xeon).", "Our DFT code, r²SCAN relaxation (18 atoms, 5×5×5 k-mesh, 2 steps): 5 s on 16 vCPUs (AMD EPYC).", "Our DFT code, r²SCAN single point with band energies, 2 runs (18 atoms, 3×3×3 k-mesh): 12 s (bands at 14 k-points) and 15 s (bands at 33 k-points) on 4 vCPUs (Intel Xeon).", "Our DFT code, r²SCAN+SOC single point with band energies (18 atoms, 3×3×3 k-mesh, bands at 11 k-points): 6 s on 16 vCPUs (AMD EPYC).", "Together these used 8.5 vCPU-minutes."]}}